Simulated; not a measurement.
{"formula": "Sc6VO12", "space_group": "R-3", "property": "plasma frequency and Fermi velocity", "method": {"name": "r²SCAN", "program": "The DFT code and BoltzTraP2 26.3.1", "known_error": "In our tests on 28 metals, its plasma frequencies missed the measured ones by 13% in the median and were mostly too high, most of all in the magnets Fe and FeSn, at 1.7 and 2.6 times the measured."}, "notes": ["BoltzTraP2 interpolated the bands from 444 irreducible k-points. The sums over the Fermi surface are at 300 K, without spin–orbit coupling. The plasma frequency is Drude's, unscreened. All electrons are taken to have one mean free path λ, which isn't calculated. Correlations that make electrons heavier are left out.", "These are the figures of the magnetic order that is given, and can change much with that order.", "The remaining notes are on the crystal's structure and ground state.", "Without a U, r²SCAN can turn an insulating oxide or halide with moments into a metal.", "r²SCAN can give a metal moments that are too large, or that the real one lacks, and can choose the wrong order."], "values": {"plasma_frequency_eV": 0.98, "rms_fermi_velocity_1e5_m_per_s": 0.98, "resistivity_times_mean_free_path_1e-16_ohm_m2": 55.2, "lowest_plasma_frequency_eV": 0.97, "highest_plasma_frequency_eV": 1.0, "resistivity_times_mean_free_path_along_best_axis_1e-16_ohm_m2": 54.6, "resistivity_times_mean_free_path_along_worst_axis_1e-16_ohm_m2": 55.6, "spin_polarisation_of_current_percent": -96}, "structure": {"cell": {"a": 9.141, "c": 8.687}, "sites": [["Sc", "18f", 0.04, 0.2554, 0.6435], ["V", "3a", 0, 0, 0], ["O", "18f", 0.0281, 0.2186, 0.3966], ["O", "18f", 0.0325, 0.1872, 0.8836]], "relaxed_in": "r²SCAN", "starting_structure": "a calculated one from the Alexandria database"}, "ground_state": {"method": "r²SCAN", "program": "dft", "energy_above_hull_meV_per_atom": 100, "magnetic_order": "ferromagnetic"}, "notes_on_the_results": {"notes": ["The plasma frequency is 0.97 eV in the ab plane and 1.00 along c, with a root mean square of 0.98.", "The resistivity times λ is 55.6 × 10⁻¹⁶ Ω m² in the ab plane and 54.6 along c, with a harmonic mean of 55.2.", "The mean plasma frequency is 0.13 eV for the majority spin and 0.97 eV for the minority spin, which add in squares. In these sums the two spins have 0.01 and 0.41 states per eV and atom, with root-mean-square velocities of 0.79 and 0.98 × 10⁵ m/s. With one relaxation time, the current's spin polarisation is 96%, in favour of the minority spin.", "The remaining notes are on the crystal's structure and ground state.", "The ground state's Fermi level lies about 0.2 eV below a gap of about 2.1 eV, with 1 hole between them for every 19 atoms."]}, "run_times": {"this_property": ["r²SCAN single point with band energies, 5 runs (19 atoms, 8×8×8 k-mesh, spin-polarised): from 32 s (bands at 59 k-points) to 43 s (bands at 444 k-points) on 16 vCPUs (AMD EPYC), summing to 2.9 min.", "BoltzTraP2, band interpolation and Boltzmann transport, 3 runs (19 atoms, 12 bands): from 4 s (59 irreducible k-points) to 6 s (444 irreducible k-points) on 4 vCPUs (AMD EPYC), summing to 15 s.", "Together these used 48 vCPU-minutes."]}}